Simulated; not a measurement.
{"formula": "La2MnRh3P4", "space_group": "P-4m2", "property": "magnetic moments under pressure", "method": {"name": "r²SCAN, from cells of slightly less and more volume with the shape and atoms relaxed, at 0 K", "program": "dft", "known_error": "In our tests of r²SCAN on three strongly magnetic metals, the net moment's fall with pressure was within 12% of the measured one in two of them, but three times too small in YFe₂, and in 29 crystals whose d ln m/d ln V was 1 or more, another meta-GGA found no magnetic order in half, and typically differed by a factor of two in the rest."}, "notes": ["The remaining notes are on the crystal's structure and ground state.", "A non-collinear magnetic order, of which none was calculated, may be lower.", "r²SCAN can give a metal moments that are too large, or that the real one lacks, and can choose the wrong order."], "caution": "The crystal's structure or ground state is in some doubt; see the notes after the results.", "values": {"log_moment_slope_with_log_volume": 0.7, "hydrostatic_bulk_modulus_GPa": 135}, "structure": {"cell": {"a": 4.216, "c": 9.711}, "sites": [["La", "2g", 0, 0.5, 0.2606], ["Mn", "1a", 0, 0, 0], ["Rh", "1b", 0.5, 0.5, 0], ["Rh", "2g", 0, 0.5, 0.6072], ["P", "1c", 0.5, 0.5, 0.5], ["P", "1d", 0, 0, 0.5], ["P", "2g", 0, 0.5, 0.8625]], "relaxed_in": "r²SCAN", "starting_structure": "a calculated one from the Alexandria database"}, "ground_state": {"method": "r²SCAN", "program": "dft", "energy_above_hull_meV_per_atom": 18, "magnetic_order": "antiferromagnetic"}, "notes_on_the_results": {"notes": ["With 2% less and more volume (steps of 0.02 in ln V), and the shape and atoms relaxed, in the same magnetic order, the pressure changes by +2.83 and −2.58 GPa, which is a bulk modulus of 135 GPa. Each 1% of volume changes a by 0.32% and c by 0.36%.", "The integral of the spin density's size, which is 0.44 μB per atom, changes by −1.46% when squeezed and by +1.34% when stretched, so d ln m/d ln V is 0.70.", "The remaining notes are on the crystal's structure and ground state.", "In its magnetic order, a distortion shifts atoms by up to 0.02 Å, which is averaged out in the structure that is given."]}, "run_times": {"this_property": ["r²SCAN relaxation in a fixed cell, 6 runs (40 atoms, 144 k-points, spin-polarised): from 2.0 min (3 steps) to 9.3 min (4 steps) on 16 vCPUs, summing to 30 min."]}}